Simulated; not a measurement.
{"formula": "Zr2VPd9", "space_group": "P4/mmm", "property": "orbital make-up of the electronic states", "method": {"name": "r²SCAN, with Löwdin's projections of the states", "program": "our DFT code", "known_error": "In our tests on 61 crystals, our DFT code and VASP agreed within 0.05 eV on a centre and 1 point on a share nine times in ten, but another choice of orbitals often changes a share by 10 to 60% of itself, and typically moves a centre by 0.1 eV, or by 0.3 for an early metal's d and 0.7 for a metal's p."}, "notes": ["Our DFT code projects the states on free atoms' orbitals, made orthogonal by Löwdin's method, and our own script averages over energy, so counts and shares are approximate.", "A shell's centre is the mean energy of the middle 80% of its filled states, over all its element's atoms, and its marks are the means around their 10% and 90% points. Its count includes its share of the bonds, so a formally empty shell has one too.", "Energies are from the Fermi level, and states are counted down to −12 eV, or −17 for Zr 4d and V 3d. A shell may have gaps between its marks, so its centre is a mean and needn't be a level. Weight in a distant band can pull a mark far out, and the centre too.", "Densities of states are of both spins, and are converged to about 5%, except beside narrow peaks and in dips. Those at the Fermi level are averaged over about 0.1 eV, so beside a steep edge they take in its tail.", "The rest of the states lies in shells that aren't named, such as most elements' outer s, or in no orbital, as between the atoms. Most metals' empty p shells aren't projected on, so their neighbours' counts and shares take in part of that weight.", "The remaining notes are on the crystal's structure and ground state.", "r²SCAN can give a metal moments that are too large, or that the real one lacks, and can choose the wrong order."], "caution": "The crystal's structure or ground state is in some doubt; see the notes after the results.", "values": {"filled_shells": {"Zr 4d": {"electrons_per_atom": 2.8, "centre_eV": -3.37, "lower_mark_eV": -5.4, "upper_mark_eV": -0.8}, "V 3d": {"electrons_per_atom": 3.6, "centre_eV": -1.83, "lower_mark_eV": -4.6, "upper_mark_eV": -0.3}, "Pd 4d": {"electrons_per_atom": 9.3, "centre_eV": -3.32, "lower_mark_eV": -5.1, "upper_mark_eV": -1.4}}, "states_at_the_fermi_level_per_eV_per_atom": 0.25, "mean_states_per_eV_per_atom_in_ranges_from_the_fermi_level": {"−1.5 to 0 eV": 0.77, "−0.3 to 0 eV": 0.26, "0 to 0.3 eV": 0.2, "0 to 1.5 eV": 0.67}, "shares_at_the_fermi_level_percent": {"V 3d": 34, "Pd 4d": 22, "Zr 4d": 16, "the rest": 27}, "states_at_the_fermi_level_per_eV_per_atom_of_its_element": {"Zr 4d": 0.24, "V 3d": 1.02, "Pd 4d": 0.073}}, "structure": {"cell": {"a": 3.968, "c": 11.864}, "sites": [["Zr", "2g", 0, 0, 0.3284], ["V", "1a", 0, 0, 0], ["Pd", "1c", 0.5, 0.5, 0], ["Pd", "2e", 0, 0.5, 0.5], ["Pd", "2h", 0.5, 0.5, 0.3317], ["Pd", "4i", 0, 0.5, 0.1624]], "relaxed_in": "r²SCAN", "starting_structure": "a calculated one from the Alexandria database"}, "ground_state": {"method": "r²SCAN", "program": "our DFT code", "energy_above_hull_meV_per_atom": 3, "magnetic_order": "antiferromagnetic", "kind_of_order_is_decided_in_this_method": false}, "notes_on_the_results": {"notes": ["Within 1.5 eV of the Fermi level the density of states, per eV and atom and averaged over about 0.1 eV, is highest (1.83) at +1.45 eV. Within 1.5 eV of the Fermi level it is lowest (0.19) at +0.20 eV.", "The remaining notes are on the crystal's structure and ground state.", "The magnetic order is undecided, since the lowest states are too close to rank with confidence."]}, "run_times": {"this_property": ["Our DFT code, r²SCAN single point with density of states (24 atoms, 243 k-points, 867-point k-mesh for the density of states, spin-polarised): 2.7 min on 16 vCPUs (AMD EPYC)."]}}